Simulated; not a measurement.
{"property": "adsorption energy", "adsorbate": "Ti(OMe)4", "adsorbate_name": "tetramethoxotitanium", "adsorbate_formula": "C4H12O4Ti", "surface": "bare α-Al₂O₃(0001)", "series": ["Adsorption of compounds of Ti on bare α-Al₂O₃(0001), changing the ligands", "Adsorption of Ti(OMe)4 on bare oxides, changing the oxide", "Adsorption of Ti(OMe)4 on α-Al₂O₃(0001), changing how the surface is ended"], "definition": "The energy of the slab with one adsorbate, less those of the relaxed clean slab and the free adsorbate, so that a negative one means binding. It has no zero-point, thermal or spin–orbit term.", "method": "Plane-wave PAW DFT, with a dipole correction and Gaussian smearing of 0.01 eV, extrapolated to none. r²SCAN+rVV10 relaxed the slabs at a cutoff of 570 eV with the Γ point. rev-vdW-DF2, RPBE-D3, HSE06-D3 and ωB97M-V are self-consistent single points on those structures, at 510 eV (570 for ωB97M-V). D3 is the dftd3 library's, with zero damping for RPBE and Becke–Johnson damping for HSE06. The free adsorbate is in a box, at Γ, relaxed from a conformer that the learned potential OrbMol chose. The DFT code's cutoffs are the middle of a smooth edge, and its single points have its search for lower electronic states. The slab's runs have no spin, and that with the adsorbate was tested for a magnetic state.", "slab": "The slab was cut from the bulk crystal, with 4 Al–O₃–Al layers, of which the lowest is held. Its back is bare and relaxed. Its cell has 56 Al and 84 O, and one adsorbate on one side, which is 0.73 per nm².", "search": "The learned potential PET-MAD with D3 and another learned potential proposed poses from 240 starts and 48 further moves. DFT took a few steps in 10 trials, and went on to relax 4. The search was for the whole molecule, and didn't look for its reactions, whose products may lie much lower. Starts were put in contact, so a barrier may lie between the gas and a structure here.", "known_errors": "Against 25 measured energies of small molecules on bare MgO, TiO₂ and ZnO, r²SCAN+rVV10 passed our check. It missed them by 0.12 eV on average (20% of their mean), always binding too strongly, and changes between like cases by 0.08 eV (23%). The other methods' errors in the energies were 9% in rev-vdW-DF2, 17% in RPBE-D3, 24% in HSE06-D3 and 19% in ωB97M-V. None of those adsorbates had Ti, so this case counts as unchecked. In 76 adsorptions of molecules on silicon and, less often, its oxide and nitride, mostly weak ones, the mean differences from our values corrected to CCSD(T) were 8% (0.05 eV) for r²SCAN+rVV10, 10% for rev-vdW-DF2, 12% for ωB97M-V, 15% for RPBE-D3 and 17% for HSE06-D3. In 70 random cases, two searches that were at least as thorough as this one differed by over 0.05 eV in five (by up to 1.2 eV, or about 50%), and in a sixth only one of them found a minimum with the molecule whole. So a lower structure is missed in a few per cent or more. In 25 cases, 1.3 to 2 times the area moved the energy by 0.02 eV on average (1%), and 0.19 at most. In 27 cases on nine crystalline faces, a slab half as thick again moved it by 0.01 eV on average (1%) and 0.08 at most, but on rutile TiO₂(110) the thickness moved it by up to 0.3 eV (12%).", "notes": ["The energies count from a single molecule, but its vapour can be largely dimers or larger clusters, from which it would bind less strongly."], "adsorption_energy_eV": {"r²SCAN+rVV10": -5.47, "rev-vdW-DF2": -4.88, "RPBE-D3": -4.6, "HSE06-D3": -5.43, "ωB97M-V": -5.38}, "agreement": "The 5 functionals agree on the sign. They span 0.87 eV, or 16% of r²SCAN+rVV10's value.", "log10_of_the_desorption_rate_per_s": {"about": "Only an estimate, which takes the binding energy for the barrier. Its prefactor of 1e16 per second is assumed, and could be off by two or three powers of ten. Each 0.1 eV of error in the energy is about another, and r²SCAN+rVV10 mostly binds too strongly, so the true rate is probably higher, and may lie outside the range. A reaction may come first.", "150 °C": {"r²SCAN+rVV10": -49, "range_over_the_functionals": [-49, -39]}, "300 °C": {"r²SCAN+rVV10": -32, "range_over_the_functionals": [-32, -24]}}, "in_r²SCAN+rVV10": {"geometry": {"about": "A bond here is a distance within 0.4 Å of the sum of two covalent radii, or 0.3 Å with H.", "binding": "Its Ti is bonded to 3 O of the surface; 3 of its O are each bonded to 1 Al of the surface.", "bonds_to_the_surface": {"adsorbate Ti (which had bonds to 4 O) to surface O (which had bonds to 3 Al)": {"ang": [2.16, 2.21, 2.23], "bond_index_ICOBI": [0.39, 0.33, 0.32]}, "adsorbate O (which had bonds to 1 C and 1 Ti) to surface Al (which had bonds to 3 O)": {"ang": [1.8, 1.8, 1.81], "bond_index_ICOBI": [0.49, 0.49, 0.49]}}, "height_of_its_lowest_Ti_over_the_outermost_Al_and_O_ang": 1.66, "its_most_changed_bonds_free_and_adsorbed_ang": {"Ti–O": [[1.804, 2.051], [1.804, 2.037], [1.804, 2.028], [1.804, 1.839]], "C–O": [[1.401, 1.434], [1.401, 1.427], [1.401, 1.423], [1.401, 1.395]]}, "largest_move_in_the_slab_but_for_H_ang": {"Al": 0.33}, "shortest_distance_to_its_periodic_images_ang": 5.87}, "parts_of_the_energy_eV": {"straining_the_slab": 1.55, "straining_the_adsorbate": 3.45, "between_its_periodic_images_without_the_slab": 0.0, "joining_the_two_in_those_shapes": -10.47}, "rVV10's_term_within_the_whole_eV": -0.71, "bader_charges_e": {"net_on_the_adsorbate's_atoms": -0.31, "at_its_closest_bonds_before_and_after": {"adsorbate O (which had bonds to 1 C and 1 Ti)": [-1.17, -1.31], "surface Al (which had bonds to 3 O)": [2.55, 2.58], "adsorbate Ti (which had bonds to 4 O)": [2.26, 2.32], "surface O (which had bonds to 3 Al)": [-1.71, -1.62]}}, "dipole_of_the_free_adsorbate_debye": 0.04, "shift_of_the_vacuum_level_on_adsorption_eV": -0.77, "structure": {"about": "In Å, from the slab's nearest atom, with z along the outward normal.", "cell_ang": [[12.576, 0.0, 0.0], [-6.288, 10.891, 0.0], [0.0, 0.0, 31.0]], "adsorbate": ["Ti 0.90 2.58 1.28", "C -1.64 3.62 2.60", "O -0.62 3.87 1.64", "H -1.24 3.80 3.60", "H -2.49 4.28 2.40", "H -1.97 2.58 2.53", "C 1.05 -0.21 2.61", "O 0.45 0.62 1.62", "H 2.10 0.05 2.75", "H 1.01 -1.25 2.27", "H 0.52 -0.11 3.55", "C 3.02 4.48 2.44", "O 2.79 3.30 1.65", "H 3.74 4.25 3.23", "H 2.09 4.82 2.88", "H 3.42 5.26 1.79", "C 1.76 2.40 4.21", "O 0.91 2.59 3.12", "H 1.84 3.32 4.79", "H 2.77 2.11 3.89", "H 1.37 1.62 4.87"], "nearest_atoms_of_the_slab": ["Al 0.00 0.00 0.00", "Al -0.93 4.62 0.03", "Al 3.56 3.13 0.03", "O 2.20 2.04 -0.35", "O 0.69 4.01 -0.40", "O -0.26 1.71 -0.41", "O 3.31 4.73 -0.54", "O 1.52 -0.60 -0.52", "O -2.21 3.62 -0.52", "Al 0.86 2.59 -1.75", "O 4.25 7.18 -0.44", "O -1.29 -1.04 -0.43", "O 5.09 2.53 -0.43", "O -1.18 6.25 -0.43", "O 0.60 -3.01 -0.43", "O 5.85 5.14 -0.43", "O 1.39 6.67 -0.42", "Al 2.67 7.77 -0.39", "O -3.84 5.62 -0.43", "O -2.92 0.98 -0.42", "Al 1.78 5.16 -1.33", "Al 4.47 5.69 -1.61", "Al -1.82 2.09 -1.33", "Al 2.65 0.50 -1.32", "O 3.17 -2.64 -0.44", "O 4.16 0.10 -0.42", "O -4.80 3.21 -0.44"]}}, "orbital_levels_from_the_vacuum_eV": {"about": "A thin slab's edges differ from a thick crystal's, and may be those of either face. An empty level within 1.2 eV of the vacuum is left out.", "r²SCAN+rVV10": {"clean_slab_over_the_whole_zone": {"highest_filled": -6.63, "lowest_empty": -1.29}, "free_adsorbate": {"highest_filled": -6.44, "lowest_empty": -1.54}, "with_the_adsorbate_on_the_mesh": {"highest_filled": -5.84, "lowest_empty": -2.91, "shares_of_those_on_the_adsorbate": [0.01, 0.95]}}, "HSE06": {"clean_slab_over_the_whole_zone": {"highest_filled": -7.37}, "free_adsorbate": {"highest_filled": -7.28}, "with_the_adsorbate_on_the_mesh": {"highest_filled": -6.61, "lowest_empty": -2.42, "shares_of_those_on_the_adsorbate": [0.0, 0.95]}}}, "runs_below": "They are those on the slab with its adsorbate, and any that ran out of memory. The references' had like inputs, and are left out with their warnings. The first steps were stopped after six on purpose, which the DFT code can call a failure.", "run_times": ["run in the DFT code that needed more memory: 54 s on 8 vCPUs (AMD EPYC).", "relaxations with a learned potential, and not DFT (161 atoms): 85 s on one shared H100.", "search for poses with the learned potential PET-MAD-S 1.6.0 and D3 (161 atoms): 1,629 s on 16 vCPUs (Intel Xeon).", "r²SCAN+rVV10 first steps from several poses in the DFT code, 3 runs (161 atoms): 140 to 295 s each on 8 vCPUs (AMD EPYC).", "r²SCAN+rVV10 relaxation, 4 runs (161 atoms): 205 to 301 s each on 8 vCPUs (AMD EPYC).", "r²SCAN+rVV10 single point (161 atoms): 242 s on 8 vCPUs (AMD EPYC).", "rev-vdW-DF2 and RPBE single points (161 atoms): 45 s on 8 vCPUs (AMD EPYC).", "HSE06 single point (161 atoms): 13 s on one H200.", "ωB97M-V single point (161 atoms): 29 s on one H200."]}